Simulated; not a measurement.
{"formula": "Ti9Fe2Ru18B8", "space_group": "P4/mbm", "property": "a calculation that gave no result", "of": {"calculation": "a solute", "settings": {"element": "Bi", "on": "any", "vacancy": false}}, "method": {"name": "a solute, for the crystal as relaxed in r²SCAN", "program": "dft"}, "notes": ["The remaining notes are on the crystal's structure and ground state.", "r²SCAN puts the magnetic metals Cr, Fe and Co too low in energy beside many of their compounds, so one that has been made can seem unstable, most of all where that element is among its competing phases.", "r²SCAN can give a metal moments that are too large, or that the real one lacks, and can choose the wrong order."], "structure": {"cell": {"a": 17.518, "c": 2.979}, "sites": [["Ti", "2a", 0, 0, 0], ["Ti", "4g", 0.1725, 0.6725, 0], ["Ti", "4g", 0.3026, 0.8026, 0], ["Ti", "8i", 0.0358, 0.8126, 0], ["Fe", "4g", 0.0512, 0.5512, 0], ["Ru", "4h", 0.4203, 0.9203, 0.5], ["Ru", "8j", 0.0521, 0.6708, 0.5], ["Ru", "8j", 0.0685, 0.0989, 0.5], ["Ru", "8j", 0.081, 0.2555, 0.5], ["Ru", "8j", 0.1685, 0.7899, 0.5], ["B", "8i", 0.0372, 0.3361, 0], ["B", "8i", 0.1205, 0.1703, 0]], "relaxed_in": "r²SCAN", "starting_structure": "a measured one from the Crystallography Open Database"}, "ground_state": {"method": "r²SCAN", "program": "dft", "energy_above_hull_meV_per_atom": 2, "magnetic_order": "antiferromagnetic"}, "notes_on_the_results": {"notes": ["The calculation didn't finish.", "The remaining notes are on the crystal's structure and ground state.", "Against the structure on which the magnetic orders were first compared, the lowest one's relaxation shifts atoms by up to 0.08 Å."]}, "run_times": {"this_calculation": ["Choice of a supercell, 2 runs: 2 s each on 16 vCPUs.", "r²SCAN single point, 3 runs (148 atoms, 108 k-points, spin-polarised): 11 to 22 min each on 16 vCPUs (Intel Xeon), summing to 44 min.", "r²SCAN relaxation in a fixed cell, 19 runs (296 atoms, 8 k-points, spin-polarised): from 9.1 min (5 steps) to 36 min (7 steps) on 32 vCPUs, summing to 7.1 h.", "r²SCAN single point, out of memory, 19 runs (296 atoms, 54 k-points, spin-polarised): 15 to 40 s each on 16 vCPUs, summing to 8.2 min.", "Together these used 240 vCPU-hours."]}}